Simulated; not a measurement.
{"formula": "ScH3", "space_group": "Fm-3m", "property": "band gap", "method": {"name": "HSE06, without phonons or spin–orbit coupling", "program": "dft", "known_error": "In our tests HSE06 closed several narrow gaps, of up to 0.3 eV, and an optical one of 0.75 eV. A zero can also be false where the real crystal has a lower symmetry."}, "caution": "The crystal's structure or ground state is in some doubt; see the notes after the results.", "structure": {"cell": {"a": 4.747}, "sites": [["Sc", "4a", 0, 0, 0], ["H", "4b", 0.5, 0.5, 0.5], ["H", "8c", 0.25, 0.25, 0.25]], "relaxed_in": "r²SCAN", "starting_structure": "a calculated one from the Materials Cloud three-dimensional crystals database, as copied in the data set Massive Atomic Diversity"}, "values": {"band_gap_eV": 0.0}, "ground_state": {"method": "r²SCAN", "program": "dft", "energy_above_hull_meV_per_atom": 114, "band_gap_eV": 0.0, "magnetic_order": "none"}, "notes_on_the_results": {"notes": ["The valence and conduction bands overlap, by at least 0.41 eV.", "The remaining notes are on the crystal's structure and ground state.", "The crystal lies 114 meV per atom above another structure of this formula, one built by analogy with a form of YH₃, in space group P6_3cm."]}, "run_times": {"this_property": ["HSE06 single point with band energies (4 atoms, 8×8×8 k-mesh, bands at 2 k-points): 10 s on 16 vCPUs (AMD EPYC)."]}}